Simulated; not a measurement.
{"formula": "TiBr4", "space_group": "P2_1/c", "property": "orbital make-up of the electronic states", "method": {"name": "r²SCAN+rVV10, with Löwdin's projections of the states", "program": "our DFT code", "known_error": "In our tests on 61 crystals, our DFT code and VASP agreed within 0.05 eV on a centre and 1 point on a share nine times in ten, but another choice of orbitals often changes a share by 10 to 60% of itself, and typically moves a centre by 0.1 eV, or by 0.3 for an early metal's d and 0.7 for a metal's p."}, "notes": ["Our DFT code projects the states on free atoms' orbitals, made orthogonal by Löwdin's method, and our own script averages over energy, so counts and shares are approximate.", "A shell's centre is the mean energy of the middle 80% of its filled states, over all its element's atoms, and its marks are the means around their 10% and 90% points. Its count includes its share of the bonds, so a formally empty shell has one too.", "Energies are from the valence-band top, and states are counted down to −17 eV. A shell may have gaps between its marks, so its centre is a mean and needn't be a level. Weight in a distant band can pull a mark far out, and the centre too.", "The shares of the highest filled and the lowest empty state are means over any states that are degenerate with them. Those within 0.3 eV can differ, since a flatter band nearby can outweigh that state.", "The rest of the states lies in shells that aren't named, such as most elements' outer s, or in no orbital, as between the atoms. Most metals' empty p shells aren't projected on, so their neighbours' counts and shares take in part of that weight.", "These states are calculated without spin–orbit coupling, which would split Br 4p.", "The remaining notes are on the crystal's structure and ground state.", "In a crystal of molecules, the gap in r²SCAN+rVV10 was typically 35 to 45% narrower than by G₀W₀ in our tests."], "values": {"filled_shells": {"Ti 3d": {"electrons_per_atom": 2.6, "centre_eV": -1.74, "lower_mark_eV": null, "upper_mark_eV": -0.9}, "Br 4p": {"electrons_per_atom": 5.3, "centre_eV": -1.34, "lower_mark_eV": -2.4, "upper_mark_eV": -0.2}}, "shares_within_0.3_eV_of_the_valence_band_top_percent": {"Br 4p": 99, "Ti 3d": 1}, "shares_within_0.3_eV_of_the_conduction_band_bottom_percent": {"Ti 3d": 77, "Br 4p": 21, "the rest": 2}, "shares_of_the_highest_filled_state_percent": {"Br 4p": 99}, "shares_of_the_lowest_empty_state_percent": {"Ti 3d": 80, "Br 4p": 18, "the rest": 2}}, "structure": {"cell": {"a": 10.121, "b": 6.773, "c": 10.134, "beta": 101.79}, "sites": [["Ti", "4e", 0.2499, 0.0789, 0.3694], ["Br", "4e", 0.066, 0.0774, 0.1899], ["Br", "4e", 0.1906, 0.5827, 0.0508], ["Br", "4e", 0.3116, 0.0972, 0.9276], ["Br", "4e", 0.4279, 0.5849, 0.8043]], "relaxed_in": "r²SCAN+rVV10", "starting_structure": "a calculated one from the Materials Project"}, "ground_state": {"method": "r²SCAN+rVV10", "program": "our DFT code", "energy_above_hull_meV_per_atom": 0, "magnetic_order": "none"}, "notes_on_the_results": {"notes": ["Part of Ti 3d lies far down, among the s bands, which pull its lower mark down to −5.4 eV, so that isn't given as a value."]}, "run_times": {"this_property": ["Our DFT code, r²SCAN+rVV10 single point with density of states (20 atoms, 36 k-points, 288-point k-mesh for the density of states): 60 s on 16 vCPUs (AMD EPYC)."]}}